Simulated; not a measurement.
{"material": "amorphous Ge₄₃Se₅₇", "nominal_atomic_percent": {"Ge": 43.0, "Se": 57.0}, "how_its_cells_were_made": "A learned potential (a NEP) cooled 6 melts of about 100 atoms (starting temperature 1200 K) at 0.7 K/ps, under 0.3 GPa, and another, PET-MAD, annealed them. VASP, in r²SCAN+rVV10 without spin, then relaxed each glass's atoms and volume at 0 K. The melts were cooled under a load, which was chosen to bring six trial glasses near their measured densities. So fast a quench leaves more disorder than a real glass has, and the composition may really crystallise or unmix.", "cell": "Number 4 of 6. One cell's values scatter about the glass's.", "atoms_in_the_cell": {"Ge": 43, "Se": 57}, "structure": {"method": "A learned potential's quench, last relaxed in r²SCAN+rVV10 by our DFT code.", "cubic_cell_side_angstrom": 13.999, "positions_angstrom": {"Ge": [[11.52, 0.92, 9.71], [5.05, 2.74, 12.82], [6.07, 6.48, 2.41], [11.95, 11.93, 7.22], [4.71, 11.85, 5.82], [0.72, 4.85, 7.84], [3.54, 7.76, 1.11], [11.94, 8.88, 2.38], [10.13, 13.4, 13.1], [6.07, 6.45, 12.9], [4.47, 2.4, 1.38], [7.7, 12.93, 4.0], [2.08, 1.82, 10.24], [10.68, 1.65, 3.0], [12.94, 7.17, 9.78], [6.64, 8.27, 7.93], [11.49, 4.43, 12.91], [12.12, 5.15, 2.36], [10.35, 8.95, 8.22], [12.99, 6.31, 13.25], [12.36, 2.2, 13.57], [6.05, 9.16, 12.77], [7.97, 3.26, 11.25], [0.89, 12.62, 9.29], [8.45, 11.85, 6.8], [6.55, 5.1, 5.66], [2.96, 10.67, 10.62], [1.41, 12.71, 5.35], [11.86, 13.86, 5.67], [7.11, 0.02, 11.58], [6.19, 0.83, 6.41], [9.28, 7.59, 13.85], [4.23, 8.42, 5.08], [2.3, 13.98, 2.51], [1.74, 9.85, 3.49], [3.42, 8.36, 9.44], [8.34, 1.99, 5.82], [9.89, 4.82, 11.11], [3.03, 13.52, 12.69], [11.29, 5.45, 9.14], [9.09, 10.89, 1.06], [0.72, 1.78, 0.23], [3.83, 3.83, 6.42]], "Se": [[0.04, 11.46, 3.67], [4.32, 13.96, 0.87], [1.58, 4.16, 5.71], [5.83, 4.54, 11.19], [6.95, 10.71, 5.08], [11.23, 11.72, 0.43], [11.91, 9.3, 9.97], [13.97, 0.8, 8.95], [5.25, 3.52, 4.46], [0.65, 13.48, 0.74], [0.02, 0.75, 5.4], [8.47, 9.97, 12.88], [0.51, 6.84, 11.53], [3.76, 6.16, 2.89], [3.95, 10.7, 3.59], [2.41, 4.21, 9.35], [12.32, 0.25, 12.11], [10.32, 1.5, 0.65], [0.16, 5.48, 1.13], [1.74, 8.21, 5.13], [10.46, 1.47, 6.79], [6.78, 4.95, 0.79], [0.29, 7.2, 7.83], [10.23, 4.93, 0.89], [5.75, 8.08, 10.25], [7.61, 6.63, 4.21], [4.83, 5.91, 7.11], [3.23, 12.61, 9.09], [12.57, 3.79, 7.98], [4.52, 9.58, 7.47], [11.78, 8.29, 13.77], [11.03, 12.46, 9.33], [12.55, 3.04, 3.47], [11.13, 9.95, 6.19], [8.2, 4.07, 7.01], [1.64, 9.14, 1.18], [6.55, 13.06, 7.96], [8.29, 10.12, 8.73], [7.43, 2.02, 13.28], [0.27, 11.3, 7.37], [1.45, 3.02, 12.34], [8.1, 1.48, 9.77], [0.64, 11.32, 11.23], [4.74, 0.94, 11.25], [9.43, 9.21, 2.65], [4.51, 1.96, 7.71], [9.01, 6.95, 11.38], [4.16, 11.28, 12.63], [7.45, 12.51, 1.54], [3.55, 6.64, 13.05], [5.37, 13.99, 4.3], [9.91, 6.71, 7.6], [11.09, 13.37, 3.49], [2.01, 2.6, 2.09], [11.75, 6.83, 3.89], [5.8, 8.71, 1.5], [8.46, 2.4, 3.46]]}}, "density": {"method": "The volume that VASP's r²SCAN+rVV10 gave after the learned potential's quench.", "known_error": "It was about 4% under the measured density in 32 chalcogenide glasses and films.", "g_per_cm3": 4.62}, "thermal_conductivity": {"method": "Calculated by the harmonic theory of Allen and Feldman, in r²SCAN+rVV10 without spin, by our plane-wave PAW DFT code. That relaxed the cell's atoms again at its volume, to 0.003 eV/Å, and found its force constants by perturbation theory, at 300 eV and Γ. They were interpolated to 4×4×4 wavevectors, with the long-ranged forces of the Born charges. A mode's diffusivity sums its couplings to the others by the heat flux, and we gave that sum's delta function a Gaussian's standard deviation of 0.42 meV, which is four spacings of the lower half of the modes. The modes have Bose–Einstein statistics, and the structure is frozen at every temperature. Anharmonicity, the long free paths of sound waves, any electrons' heat and a film's interfaces are left out.", "known_error": "It usually reads low, and it failed its check on changes. For about 35 chalcogenide glasses and films at room temperature, it gave a median of about 0.75 of the measured value, and 0.6 to 1.15 for eight in ten. Most bulk selenides read about 0.7, as did Ge₂Sb₂Te₅, the best-measured film, while one laboratory's films and two Te-rich glasses mostly read high. It followed the changes among bulk Ge–Ga–Se glasses, but among like tellurides it did worse than assuming none. Other temperatures are unchecked, and many such glasses soften or crystallise below 600 K.", "at_300_k_w_per_m_k": 0.185, "along_x_y_and_z_at_300_k_w_per_m_k": [0.194, 0.197, 0.163], "by_temperature_w_per_m_k": {"100 K": 0.161, "150 K": 0.174, "200 K": 0.18, "250 K": 0.183, "300 K": 0.185, "400 K": 0.187, "500 K": 0.187, "600 K": 0.188}}, "dielectric_response": {"method": "Perturbation theory in r²SCAN+rVV10 by our DFT code, on one shifted k-point, with the ions' part from the harmonic modes at Γ. One soft mode can dominate that part in a cell.", "known_error": "These weren't checked against measurements, and defect levels in a quenched cell's gap can inflate them. In 99 chalcogenide cells the electronic constant was a median 6% above that of a method in VASP, and the static one 9%.", "electronic_dielectric_constant": 8.84, "static_dielectric_constant": 15.4, "mean_born_charges_e": {"Ge": 2.23, "Se": -1.68}}, "run_times": ["r²SCAN+rVV10 relaxation, perturbation theory with a field and Allen–Feldman sums in our DFT code (100 atoms): 983 s on 16 vCPUs (AMD EPYC)."]}